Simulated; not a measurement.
{"material": "amorphous B₅₈Al₂₀Ti₁₂Si₁₀ oxide", "family": "silicate glasses and oxynitrides", "design": {"base": "B", "second": "Al", "second_percent": 20, "third": "Si", "third_percent": 10, "fourth": "Ti", "fourth_percent": 12, "nitrogen": 0}, "nominal_atomic_percent": {"Al": 7.66, "B": 22.22, "O": 61.69, "Si": 3.83, "Ti": 4.6}, "method": "One cell of this glass, which learned potentials quenched from the melt and DFT then relaxed. One cell's values scatter about the glass's. Springs kept the hot anions from pairing. So fast a quench leaves more disorder than a real glass has, and the composition may really crystallise or unmix. VASP then calculated the cells in r²SCAN+rVV10 at one k-point, without spin. A cell counts as relaxed if no force is over 0.15 eV/Å. A learned potential proposes how the ions follow a strain or a field, and directions in which it slides are pinned. That can leave one cell's modulus a fifth too high. The moduli are Voigt's averages, an upper bound. Neighbours are counted within 1.32 times the cation's usual distance to its three nearest anions, and their means are over the cations. The mean bond length averages each kind of bond's median. The formation energy is from the elements' crystals and molecules, whose runs had their own cutoff and k-meshes, with no correction. The electrons' responses are plain r²SCAN's. The spectrum is of independent electrons on a finer mesh, with the empty bands raised by HSE06's shift. Tauc's line is fitted where α is 30,000 to 200,000 per cm, and no gap is given where it ends well below the cells' lowest transitions. The index is at 633 nm, from ε∞ in a finite field, with that spectrum's dispersion.", "check_against_measurements": {"summary": "Against measurements on dense films and bulk glasses of oxides and oxynitrides, this method's mean error, and its root-mean-square error in a change, were: density 1% low and 5% (45 cases); Young's modulus 18% low and 21% (29 cases); index 1% high and 3% (34 cases); dielectric constant κ 3% low and 37% (76 cases); Tauc gap 13% low and 23% (31 cases, and 1 with no value). Over amorphous materials of all sorts, they were 1% high and 2% for 50 bond lengths, and 1% high and 13% for 53 coordination numbers. No formation energy or thermal conductivity was compared.", "properties": {"density": {"bar": "met", "least_change_taken_as_resolved": "12%"}, "Young's modulus": {"bar": "missed, with an error in a change of 21% (23% among films), against a bar of 11% and 64% for predicting no change", "least_change_taken_as_resolved": "26%"}, "refractive index": {"bar": "missed, with an error in a change of 4.1% among films, against a bar of 3.5% and 19% for predicting no change", "least_change_taken_as_resolved": "7%"}, "dielectric constant κ": {"bar": "missed, with an error in a change of 37% (45% among films), against a bar of 15% and 90% for predicting no change", "least_change_taken_as_resolved": "57%"}, "Tauc gap": {"bar": "missed, with an error in a change of 23%, against a bar of 9% and 39% for predicting no change", "least_change_taken_as_resolved": "26%"}, "mean bond length": {"bar": "missed, with an error in a change of 2.7% among films, against a bar of 2% and 22% for predicting no change", "least_change_taken_as_resolved": "4%"}, "mean coordination number": {"bar": "missed, with an error in a change of 13% (15% among films), against a bar of 10% and 69% for predicting no change", "least_change_taken_as_resolved": "17%"}}}, "atoms_in_the_cell": {"Al": 7, "B": 23, "O": 63, "Si": 4, "Ti": 5}, "density_g_per_cm3": 2.324, "youngs_modulus_gpa": 58.349, "mean_coordination": 3.667, "mean_bond_length_angstrom": 1.581, "formation_energy_ev_per_atom": -2.779, "bulk_modulus_gpa": 48.274, "shear_modulus_gpa": 22.467, "failures": [], "structure_from_the_learned_potential": {"cubic_cell_side_angstrom": 10.86, "positions_angstrom": {"Al": [[6.534, 0.157, 5.786], [3.518, 8.781, 10.813], [1.708, 0.01, 3.467], [10.216, 7.579, 9.453], [3.886, 5.128, 5.619], [1.995, 0.107, 8.982], [5.81, 9.777, 1.037]], "B": [[6.296, 4.192, 6.975], [1.816, 6.617, 6.444], [10.453, 3.195, 4.77], [5.957, 4.879, 3.492], [4.521, 0.667, 9.958], [1.039, 8.757, 7.414], [1.238, 8.676, 0.061], [10.661, 5.325, 5.714], [7.312, 2.013, 7.953], [7.333, 7.453, 8.822], [2.622, 3.128, 1.585], [7.388, 7.782, 1.463], [10.249, 0.899, 1.813], [9.041, 5.921, 1.587], [3.549, 8.749, 2.564], [1.941, 10.564, 6.121], [3.844, 0.851, 5.115], [2.357, 7.25, 4.056], [0.335, 4.723, 9.371], [5.975, 8.343, 6.947], [6.805, 5.162, 9.833], [2.522, 5.016, 8.446], [7.431, 5.627, 5.303]], "O": [[8.119, 2.075, 9.092], [9.092, 4.557, 1.443], [6.448, 6.315, 9.08], [7.146, 8.103, 2.823], [2.02, 9.636, 10.125], [4.914, 5.234, 4.193], [1.389, 4.303, 8.609], [2.798, 5.818, 7.291], [9.472, 8.392, 4.157], [4.501, 8.658, 1.543], [6.817, 8.436, 8.036], [2.956, 3.664, 5.378], [7.39, 4.732, 6.319], [8.052, 4.672, 9.738], [4.122, 7.766, 9.523], [10.821, 5.947, 9.609], [3.194, 0.25, 6.159], [2.136, 7.962, 0.769], [5.323, 1.699, 10.379], [3.456, 7.681, 3.421], [9.548, 3.271, 3.788], [9.079, 0.427, 2.317], [10.829, 8.434, 8.072], [10.034, 6.659, 2.172], [7.339, 2.076, 3.511], [0.604, 0.572, 2.27], [6.291, 9.234, 5.912], [7.274, 0.946, 7.129], [10.55, 3.593, 9.988], [6.475, 3.093, 7.739], [1.188, 10.369, 5.051], [0.694, 2.365, 4.65], [6.407, 0.121, 2.066], [0.829, 1.264, 9.442], [7.63, 10.553, 4.395], [5.081, 4.809, 6.928], [2.951, 1.356, 4.076], [1.919, 8.002, 6.721], [8.53, 7.42, 9.302], [4.947, 7.483, 6.888], [10.785, 8.539, 10.785], [7.902, 6.552, 1.163], [7.498, 2.659, 0.97], [1.472, 10.176, 7.411], [1.821, 2.868, 0.513], [6.996, 8.628, 0.518], [3.514, 5.117, 9.321], [2.543, 6.358, 5.116], [10.168, 1.785, 0.7], [5.804, 4.549, 10.491], [7.529, 6.951, 5.439], [0.539, 6.061, 6.558], [5.153, 0.933, 5.052], [10.444, 3.991, 5.902], [3.951, 2.99, 1.467], [7.313, 5.085, 3.987], [1.099, 7.641, 3.718], [2.931, 9.915, 2.757], [10.118, 5.881, 4.588], [3.577, 0.794, 9.025], [2.075, 3.5, 2.788], [6.134, 4.205, 2.328], [4.708, 10.28, 10.587]], "Si": [[0.561, 2.296, 10.588], [10.418, 7.167, 3.653], [7.615, 0.58, 2.992], [2.197, 2.853, 4.268]], "Ti": [[8.032, 3.585, 2.762], [4.527, 6.472, 8.468], [8.649, 3.129, 10.471], [5.581, 3.078, 0.681], [7.697, 8.534, 4.452]]}}, "structure_relaxed_by_dft": {"cubic_cell_side_angstrom": 10.869, "positions_angstrom": {"Al": [[6.538, 0.144, 5.784], [3.532, 8.793, 10.816], [1.712, 0.01, 3.467], [10.223, 7.582, 9.471], [3.898, 5.142, 5.628], [1.985, 0.098, 9.002], [5.816, 9.795, 1.029]], "B": [[6.305, 4.194, 6.985], [1.819, 6.622, 6.444], [10.457, 3.201, 4.776], [5.967, 4.899, 3.492], [4.522, 0.677, 9.964], [1.046, 8.764, 7.435], [1.245, 8.666, 0.07], [10.66, 5.339, 5.714], [7.307, 2.004, 7.96], [7.344, 7.447, 8.831], [2.628, 3.139, 1.594], [7.387, 7.787, 1.46], [10.246, 0.906, 1.828], [9.039, 5.935, 1.589], [3.553, 8.76, 2.556], [1.96, 10.556, 6.128], [3.857, 0.848, 5.114], [2.36, 7.251, 4.048], [0.329, 4.73, 9.381], [5.978, 8.338, 6.942], [6.811, 5.154, 9.846], [2.525, 5.015, 8.436], [7.446, 5.638, 5.305]], "O": [[8.119, 2.056, 9.105], [9.104, 4.57, 1.478], [6.456, 6.308, 9.088], [7.158, 8.1, 2.828], [2.028, 9.627, 10.129], [4.937, 5.263, 4.211], [1.384, 4.314, 8.609], [2.803, 5.816, 7.281], [9.488, 8.41, 4.175], [4.513, 8.672, 1.536], [6.822, 8.421, 8.034], [2.978, 3.672, 5.378], [7.389, 4.732, 6.313], [8.057, 4.658, 9.765], [4.139, 7.777, 9.526], [10.835, 5.956, 9.631], [3.215, 0.237, 6.161], [2.157, 7.966, 0.779], [5.329, 1.711, 10.379], [3.46, 7.692, 3.415], [9.553, 3.254, 3.79], [9.069, 0.439, 2.318], [10.844, 8.44, 8.096], [10.021, 6.697, 2.167], [7.331, 2.093, 3.508], [0.591, 0.567, 2.286], [6.285, 9.238, 5.913], [7.261, 0.942, 7.13], [10.558, 3.596, 10.0], [6.491, 3.1, 7.757], [1.216, 10.349, 5.052], [0.702, 2.382, 4.662], [6.405, 0.133, 2.057], [0.827, 1.25, 9.489], [7.618, 10.561, 4.389], [5.086, 4.81, 6.939], [2.952, 1.356, 4.08], [1.928, 8.009, 6.74], [8.54, 7.423, 9.32], [4.947, 7.468, 6.879], [10.799, 8.536, 10.807], [7.897, 6.554, 1.152], [7.501, 2.671, 0.961], [1.485, 10.183, 7.425], [1.815, 2.897, 0.52], [7.005, 8.648, 0.519], [3.524, 5.118, 9.307], [2.546, 6.369, 5.116], [10.174, 1.804, 0.719], [5.802, 4.547, 10.509], [7.538, 6.965, 5.455], [0.536, 6.078, 6.556], [5.166, 0.934, 5.045], [10.439, 4.005, 5.907], [3.955, 2.974, 1.468], [7.335, 5.104, 3.981], [1.102, 7.639, 3.7], [2.93, 9.928, 2.742], [10.128, 5.893, 4.579], [3.564, 0.792, 9.037], [2.084, 3.511, 2.799], [6.141, 4.224, 2.326], [4.71, 10.299, 10.598]], "Si": [[0.561, 2.309, 10.615], [10.426, 7.183, 3.646], [7.606, 0.593, 2.995], [2.205, 2.859, 4.277]], "Ti": [[8.039, 3.603, 2.772], [4.54, 6.481, 8.471], [8.654, 3.098, 10.47], [5.583, 3.082, 0.686], [7.715, 8.537, 4.456]]}}, "run_times": ["melt and quench on the learned potential PET-MAD-S 1.6 (with VASP's single points, to correct its pressure), 6 runs (99 to 102 atoms): 8,698 to 19,456 s each on 4 vCPUs (AMD EPYC).", "r²SCAN+rVV10 relaxation in VASP, 6 runs (99 to 102 atoms): 386 to 2,133 s each on 16 vCPUs (AMD EPYC).", "r²SCAN response to a field in VASP, 4 runs (99 to 102 atoms): 666 to 1,868 s each on 16 vCPUs (AMD EPYC, Intel Xeon).", "r²SCAN response to a field in VASP (again, by damped steps, as the Born charges had missed their sum rule), 2 runs (99 atoms): 2,324 to 2,657 s each on 16 vCPUs (AMD EPYC).", "r²SCAN+rVV10 force constants in VASP, 4 runs (99 to 102 atoms): 571 to 822 s each on 16 vCPUs (AMD EPYC, Intel Xeon).", "r²SCAN+rVV10 elastic constants in VASP, 6 runs (99 to 102 atoms): 805 to 1,312 s each on 16 vCPUs (AMD EPYC, Intel Xeon).", "HSE06 levels in VASP, 4 runs (99 to 102 atoms): 132 to 157 s each on 16 vCPUs (AMD EPYC, Intel Xeon).", "r²SCAN optical spectrum in VASP, 4 runs (99 to 102 atoms): 400 to 913 s each on 16 vCPUs (AMD EPYC, Intel Xeon)."]}